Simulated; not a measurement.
{"formula": "AgGaAl4", "space_group": "P2_1/m", "property": "orbital make-up of the electronic states", "method": {"name": "r²SCAN, with Löwdin's projections of the states", "program": "our DFT code", "known_error": "In our tests on 61 crystals, our DFT code and VASP agreed within 0.05 eV on a centre and 1 point on a share nine times in ten, but another choice of orbitals often changes a share by 10 to 60% of itself, and typically moves a centre by 0.1 eV, or by 0.3 for an early metal's d and 0.7 for a metal's p."}, "notes": ["Our DFT code projects the states on free atoms' orbitals, made orthogonal by Löwdin's method, and our own script averages over energy, so counts and shares are approximate.", "A shell's centre is the mean energy of the middle 80% of its filled states, over all its element's atoms, and its marks are the means around their 10% and 90% points. Its count includes its share of the bonds, so a formally empty shell has one too.", "Energies are from the Fermi level, and states are counted down to −12 eV, or −17 for Ga 4s, Ga 4p and Al 3p. A shell may have gaps between its marks, so its centre is a mean and needn't be a level. Weight in a distant band can pull a mark far out, and the centre too.", "Densities of states are of both spins, and are converged to about 5%, except beside narrow peaks and in dips. Those at the Fermi level are averaged over about 0.1 eV, so beside a steep edge they take in its tail.", "The rest of the states lies in shells that aren't named, such as most elements' outer s, or in no orbital, as between the atoms. Most metals' empty p shells aren't projected on, so their neighbours' counts and shares take in part of that weight."], "values": {"filled_shells": {"Ag 4d": {"electrons_per_atom": 9.7, "centre_eV": -5.93, "lower_mark_eV": -7.0, "upper_mark_eV": -4.4}, "Ga 4s": {"electrons_per_atom": 1.2, "centre_eV": -6.0, "lower_mark_eV": -10.5, "upper_mark_eV": -1.1}, "Ga 4p": {"electrons_per_atom": 2.2, "centre_eV": -4.44, "lower_mark_eV": -8.8, "upper_mark_eV": -0.9}, "Al 3p": {"electrons_per_atom": 2.1, "centre_eV": -4.57, "lower_mark_eV": -9.1, "upper_mark_eV": -0.9}}, "states_at_the_fermi_level_per_eV_per_atom": 0.36, "mean_states_per_eV_per_atom_in_ranges_from_the_fermi_level": {"−1.5 to 0 eV": 0.32, "−0.3 to 0 eV": 0.33, "0 to 0.3 eV": 0.33, "0 to 1.5 eV": 0.37}, "shares_at_the_fermi_level_percent": {"Al 3p": 46, "Ga 4p": 11, "Ga 4s": 7, "Ag 4d": 4, "the rest": 33}, "states_at_the_fermi_level_per_eV_per_atom_of_its_element": {"Ag 4d": 0.08, "Ga 4s": 0.14, "Ga 4p": 0.24, "Al 3p": 0.24}}, "structure": {"cell": {"a": 4.889, "b": 5.742, "c": 6.995, "beta": 91.13}, "sites": [["Ag", "2a", 0, 0, 0], ["Ga", "2e", 0.1733, 0.25, 0.6561], ["Al", "2e", 0.499, 0.25, -0.0001], ["Al", "2e", 0.8251, 0.25, 0.3361], ["Al", "4f", 0.3312, 0.5002, 0.3322]], "relaxed_in": "r²SCAN", "starting_structure": "a calculated one from the Alexandria database"}, "ground_state": {"method": "r²SCAN", "program": "our DFT code", "energy_above_hull_meV_per_atom": 64, "magnetic_order": "none"}, "notes_on_the_results": {"notes": ["Within 1.5 eV of the Fermi level the density of states, per eV and atom and averaged over about 0.1 eV, is highest (0.40) at the upper end of that range. Within 1.5 eV of the Fermi level it is lowest (0.29) at −1.20 eV."]}, "run_times": {"this_property": ["Our DFT code, r²SCAN single point with density of states (12 atoms, 210 k-points, 1,680-point k-mesh for the density of states): 27 s on 16 vCPUs (AMD EPYC)."]}}